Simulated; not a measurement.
{"formula": "TiCr2Al5", "space_group": "I4/mmm", "property": "magnetic moments under pressure", "method": {"name": "r²SCAN, from cells of slightly less and more volume with the shape and atoms relaxed, at 0 K", "program": "dft", "known_error": "In our tests of r²SCAN on three strongly magnetic metals, the net moment's fall with pressure was within 12% of the measured one in two of them, but three times too small in YFe₂, and in 29 crystals whose d ln m/d ln V was 1 or more, another meta-GGA found no magnetic order in half, and typically differed by a factor of two in the rest."}, "notes": ["The remaining notes are on the crystal's structure and ground state.", "r²SCAN puts the magnetic metals Cr, Fe and Co too low in energy beside many of their compounds, so one that has been made can seem unstable, most of all where that element is among its competing phases.", "r²SCAN can give a metal moments that are too large, or that the real one lacks, and can choose the wrong order."], "values": {"log_moment_slope_with_log_volume": 0.97, "hydrostatic_bulk_modulus_GPa": 108}, "structure": {"cell": {"a": 3.954, "c": 15.403}, "sites": [["Ti", "2a", 0, 0, 0], ["Cr", "4e", 0, 0, 0.2459], ["Al", "2b", 0, 0, 0.5], ["Al", "8g", 0, 0.5, 0.1314]], "relaxed_in": "r²SCAN", "starting_structure": "a calculated one from the Alexandria database"}, "ground_state": {"method": "r²SCAN", "program": "dft", "energy_above_hull_meV_per_atom": 62, "magnetic_order": "antiferromagnetic"}, "notes_on_the_results": {"notes": ["With 2% less and more volume (steps of 0.02 in ln V), and the shape and atoms relaxed, in the same magnetic order, the pressure changes by +2.25 and −2.06 GPa, which is a bulk modulus of 108 GPa. Each 1% of volume changes a by 0.32% and c by 0.36%.", "The integral of the spin density's size, which is 0.93 μB per atom, changes by −1.98% when squeezed and by +1.91% when stretched, so d ln m/d ln V is 0.97."]}, "run_times": {"this_property": ["r²SCAN relaxation in a fixed cell, 5 runs (8 atoms, 800 k-points, spin-polarised): from 6 s (1 step) to 23 s (2 steps) on 16 vCPUs, summing to 84 s."]}}